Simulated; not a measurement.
{"formula": "YNiC2", "space_group": "Amm2", "property": "relaxed structure and ground state", "method": {"name": "revPBE+D3", "program": "dft", "in_general": "The crystal is relaxed with density functional theory in a plane-wave PAW code, using revPBE+D3, with spin. That is revPBE, a GGA functional, with the D3(BJ) correction for dispersion forces. DFT starts from a learned potential's guess (PET-MAD or PET-OMat) where that lies near the starting structure, and from the starting structure too where the guess goes far. A few collinear magnetic orders are tried wherever a moment survives, and the relaxation keeps the starting symmetry unless such an order lowers it. All this is at 0 K, for perfectly ordered crystals, without zero-point energy, spin–orbit coupling or a Hubbard U."}, "structure": {"cell": {"a": 3.528, "b": 4.49, "c": 5.967}, "sites": [["Y", "2a", 0, 0, 0], ["Ni", "2b", 0.5, 0, 0.3889], ["C", "4e", 0.5, 0.1529, 0.6993]], "relaxed_in": "revPBE+D3", "starting_structure": "a calculated one from the Materials Project", "before_relaxation": {"space_group": "Amm2", "cell": {"a": 3.611, "b": 4.486, "c": 5.982}, "sites": [["Y", "2a", 0, 0, 0], ["Ni", "2b", 0.5, 0, 0.3897], ["C", "4e", 0.5, 0.1526, 0.6999]]}}, "values": {"volume_Å3_per_atom": 11.81, "density_g_per_cm3": 6.03, "formation_energy_eV_per_atom": -0.368, "band_gap_eV": 0.0, "magnetic_order": "none"}, "notes_on_the_results": {"notes": ["Relaxed YNiC₂: space group Amm2, 4 atoms in the primitive cell, 11.81 Å³ per atom, 6.03 g/cm³", "Neighbours: Y has 8 C (4 at 2.61 and 4 at 2.64 Å) and 6 Ni (2 at 2.91 and 4 at 2.93 Å). Ni has 4 C (2 at 1.93 and 2 at 1.98 Å) and 6 Y (2 at 2.91 and 4 at 2.93 Å). C has 1 C at 1.37 Å, 2 Ni at 1.93 and 1.98 Å and 4 Y (2 at 2.61 and 2 at 2.64 Å). The shortest Y–Y distance is 3.53 Å and Ni–Ni 3.53 Å.", "Formation energy: −0.368 eV per atom, from hcp Y (space group P6_3/mmc), ferromagnetic fcc Ni (space group Fm-3m) and graphite (space group P6_3/mmc).", "Magnetism: no moments. No lower state came from starting with parallel spins.", "Band gap (revPBE+D3): none, so it is a metal. The density of states at the Fermi level, averaged over about 0.1 eV, is 0.31 per eV per atom."]}, "run_times": {"this_calculation": ["revPBE+D3 single point, 4 runs (4 atoms): from 6 s to 16 s (both of those: 640 k-points, spin-polarised, light settings) on 4 vCPUs, summing to 45 s.", "revPBE+D3 relaxation (4 atoms, 800 k-points, 6 steps): 28 s on 4 vCPUs (Intel Xeon).", "revPBE+D3 relaxation (4 atoms, 4,500 k-points, 5 steps): 11 s on 16 vCPUs (AMD EPYC).", "revPBE+D3 single point with band energies (4 atoms, 972 k-points, bands at 674 k-points): 33 s on 4 vCPUs (Intel Xeon).", "s-dftd3, D3 dispersion energies at several volumes (4 atoms): 1 s on 4 vCPUs (AMD EPYC).", "Together these used 10 vCPU-minutes."]}}